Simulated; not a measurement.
{"formula": "MgWO4", "space_group": "P2/c", "property": "a calculation that gave no result", "of": {"calculation": "a search for hops in a learned potential", "settings": {"ion": "O", "by": "interstitial"}}, "method": {"name": "a search for hops in a learned potential, for the crystal as relaxed in r²SCAN", "program": "UPET 0.3.1, and the DFT code"}, "notes": ["The remaining notes are on the crystal's structure and ground state.", "In a wide-gap oxide of Ti, V, Nb, Ta, Mo or W, the gap in r²SCAN is typically 0 to 15% below the measured edge of absorption, by our tests."], "caution": "Some of these results are doubtful; see the notes after them.", "structure": {"cell": {"a": 4.685, "b": 5.687, "c": 4.923, "beta": 90.5}, "sites": [["Mg", "2e", 0, 0.1712, 0.25], ["W", "2f", 0.5, 0.6827, 0.25], ["O", "4g", 0.243, 0.1229, 0.5995], ["O", "4g", 0.284, 0.3925, 0.0634]], "relaxed_in": "r²SCAN", "starting_structure": "a measured one from the Crystallography Open Database"}, "ground_state": {"method": "r²SCAN", "program": "dft", "energy_above_hull_meV_per_atom": 0, "magnetic_order": "none"}, "notes_on_the_results": {"notes": ["No barrier is given for interstitial O, since the search in the learned potential failed to reach the saddle of a hop that may decide the barrier, and a second search, in PET-OMat, gave no sound path either. So DFT had no sound path to calculate. The search ran in the learned potential PET-MAD, in a supercell of 48 atoms that repeats every 8.8 Å, with the crystal's lattice held. The interstitial and its saddles were then relaxed again in a cell of 288 atoms (15.0 Å), whose energies are given. The potential has no notion of charge. The interstitial can rest in several forms. Form A is at (0.33, 0.03, 0.67), with 1 W at 1.98 Å, 1 Mg at 2.05 Å and 1 O at 1.45 Å. Form B, which is as low, is at (0.18, 0.23, 0.56), with 1 W at 1.94 Å, 1 Mg at 1.96 Å and 1 O at 1.45 Å. Form C, which is 0.10 eV higher, is at (0.65, 0.14, 0.03), with 1 W at 1.95 Å, 1 Mg at 2.06 Å and 1 O at 1.45 Å. Form D, which is 0.14 eV higher, is at (0.16, 0.55, 0.41), with 1 W at 1.96 Å and 1 O at 1.46 Å. Energies are counted from the interstitial's lowest form. The interstitial's lowest hops are one from form A to form C, of 0.83 Å, with its saddle at 0.11 eV; one from form B to form C, of 0.83 Å, at 0.28 eV; one from form A to form B, of 2.93 Å, at 0.52 eV (1.37 in the smaller cell); one from form A to form D, of 2.68 Å, at 0.87 eV (1.77 in the smaller cell); one from form C to form D, in which 2 atoms move together, by 2.25 and 1.02 Å, at 0.90 eV (1.17 in the smaller cell). Of 40 candidate hops, 7 were followed to a saddle. As the potential relaxes them, without DFT, the hops that it followed to a saddle cross the crystal along a at 0.90 eV, which fails a check and may be far off. That figure doesn't count as a value. Halfway along, and roughly relaxed by the potential in the smaller cell, 2 hops whose saddles weren't reached lie at 0.13 eV and 0.27 eV. The search broke down there, so that is no result. Every barrier, place, length and energy here, but the perfect crystal's, comes from structures that the learned potential relaxed and DFT didn't. Fixed settings of the search for hops, unless a run says otherwise: BFGS relaxes the defect's forms to 0.015 eV/Å or for 150 steps, whichever comes first. A band starts with 5 to 9 images between its ends, and has springs of 1 eV/Å² and the improved tangent. FIRE moves it to 0.3 eV/Å or for 25 steps, and then, with its top image climbing and looser limits for the others, to 0.04 eV/Å or for 80 steps. A band that passes a resting place is split there. A top image that hasn't settled is then moved on its own, by BFGS. A hop is given up if its ends relax to other places, if over 0.12 eV/Å is left on its top image, or if an atom jumps over 2.2 Å between images. In a larger cell BFGS relaxes each form and saddle to 0.01 eV/Å or for 110 steps, with a saddle kept from moving along its band. Any band still running 120 minutes into the search is stopped, and so is any relaxation at 180 minutes. Within one search, any second potential only recalculates the energies, with no atom moved, and its figures aren't given here.", "In hindsight, the atoms don't move in step in the hop whose moves are 2.25 and 1.02 Å, though they're said to move together. At the top of its path, at least one of them has under a third of the fastest one's pace, for the length of its move.", "The remaining notes are on the crystal's structure and ground state.", "Only estimates put some other structures of this formula higher, so one may still be lower. They rest partly on a stored DFT result in the DFT code's r²SCAN, and partly on a structure that a learned potential relaxed, and DFT didn't."]}, "run_times": {"this_calculation": ["The learned potential PET-MAD, relaxations and nudged elastic bands for an interstitial's hops (49 atoms, at least 7 paths, minima and saddles relaxed again with 289 atoms): 70 min on 16 vCPUs (AMD EPYC).", "The learned potential PET-OMat, relaxations and nudged elastic bands for an interstitial's hops (49 atoms, at least 16 paths, minima and saddles relaxed again with 289 atoms): 32 min on 16 vCPUs (Intel Xeon).", "Together these used 27 vCPU-hours."]}}